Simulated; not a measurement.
{"formula": "Ca2Pt3O8", "space_group": "R-3m", "property": "point defect", "of": {"defect": "Cl on O's site", "site": ["O", "6c", 0, 0, 0.1045]}, "method": {"name": "r²SCAN supercell at one k-point, searched from several starting structures in PBEsol, relaxed in VASP, given its energies by single points in our DFT code, corrected for its size, and set against HSE06's band edges", "program": "VASP 6.6.1 for the supercells' structures, with our DFT code for their energies, our DFT code for the band edges and the permittivity, and pydefect 0.10.1 for the correction", "known_error": "Twenty donors' levels were 0.15 eV from measured ones on average, but the seven deeper than 0.1 eV were 0.4 off and the worst 1.4; formation energies were 0.5 eV off for Schottky and Frenkel pairs, nearly all in halides, and a like calculation of neutral oxygen vacancies was 0.8 eV off. All those tests but the oxygen vacancies' had VASP's energies for the supercells, and not our DFT code's. The cells weren't relaxed again in our DFT code, which would usually change the energies only slightly. A capture's relaxation and emission peak are more sensitive to that."}, "notes": ["A charge more negative than −1 would be unusual for this defect, and isn't counted. Its last electrons may be trapped on the host's atoms beside it. Whether a charge more negative than −1 is stable isn't known, since that turns on an energy that this method can't give.", "Each charge's spin was chosen at a k-point that splits degenerate levels, and in PBEsol unless another came close there, so a higher one may be the true one. Only the nearest neighbours are listed, so longer bonds may be left out. In such a compound of Pt, HSE06's gap may be too wide as well as too narrow, and the levels' depths err with it. The edges' error also passes into the formation energies of charged states, and of those with a shallow or localised carrier.", "The remaining notes are on the crystal's structure and ground state.", "In our tests on compounds of Rh, Ir, Pd, Pt or Au with oxygen or a halogen, the gap in r²SCAN was typically 30 to 50% narrower than HSE06's, which may itself be too wide."], "caution": "Some of these results are doubtful; see the notes after them.", "values": {"host_band_gap_eV": 2.91, "stable_charges": [1, 0, -1], "further_charges_may_be_stable": true, "transition_levels": [{"charges": "+1/0", "above_valence_band_eV": 1.14, "below_conduction_band_eV": 1.77}, {"charges": "0/-1", "above_valence_band_eV": 1.85, "below_conduction_band_eV": 1.07}], "formation_energy_with_fermi_level_at_valence_band_top_eV": {"+1": 1.11, "0": 2.25, "-1": 4.1}, "formation_energy_with_fermi_level_in_mid_gap_eV": 2.25, "growth_for_these_energies": {"chemical_potentials_from_elements_at_0_K_eV": {"Cl": -1.2, "O": -0.8}, "in_equilibrium_with": ["Cl₂ gas at 1000 K and 1 bar", "solid CaPtO₃ from the Materials Project", "solid CaPt₃O₆ (structure by analogy)"]}, "unpaired_electrons": {"+1": 0, "0": 1, "-1": null}, "capture_of_a_carrier": {"charge_before": 1, "captures": "electron", "zero_phonon_line_eV": 1.77, "relaxation_energy_eV": 0.76, "mean_phonon_energy_meV": 35, "huang_rhys_factor": 21.6, "classical_barrier_to_nonradiative_capture_eV": 0.34, "emission_peak_if_radiative_eV": 1.01, "emission_width_at_300_K_eV": 0.5}}, "structure": {"cell": {"a": 6.223, "c": 15.366}, "sites": [["Ca", "6c", 0, 0, 0.3548], ["Pt", "9d", 0.5, 0, 0.5], ["O", "6c", 0, 0, 0.1045], ["O", "18h", 0.149, 0.851, 0.2377]], "relaxed_in": "r²SCAN", "starting_structure": "a measured one from the Crystallography Open Database"}, "ground_state": {"method": "r²SCAN", "program": "our DFT code", "energy_above_hull_meV_per_atom": 0, "magnetic_order": "none"}, "notes_on_the_results": {"notes": ["Charges from +1 to −3 were calculated, in a supercell of 78 atoms whose images lie 10.8 Å apart. There, at one mean-value k-point, away from Γ, VASP relaxed 23 defect structures with PBEsol, and then, with r²SCAN, the best at each charge that the defect held. A relaxation stops, often at its first step in the second functional, once it is predicted to gain under 4 meV more in the first or 8 meV in the second, and that gain is counted. One that runs out of steps may have up to 50 meV left. The size correction (after Kumagai and Oba) uses a static permittivity of 7.4 to 9.5 by axis. Of two sites it is on the one that is lowest at a charge of +1, by 0.11 eV in PBEsol. Its other charges were started only there, and on another site its levels may differ.", "Aligned by the mean electrostatic potential, HSE06's valence-band top lies 0.98 eV below r²SCAN's, and its conduction-band bottom 0.56 eV above r²SCAN's, whose gap is 1.37 eV with the supercell's settings. These values leave out spin–orbit coupling, which widens the ground state's gap by 0.06 eV. Unless it is said below, a deep level stays put while those edges move, so its depth changes by that edge's shift.", "The formation energies and levels are from single points in our DFT code with r²SCAN, at the same k-point, on the structures that VASP relaxed: the perfect cell's and the defect's at charges of +1, 0, −1, −2 and −3. The elements' energies are our DFT code's too, as the chemical potentials are. The structures, the spins, the orbitals that decide which states count and the relaxation that follows a capture are VASP's. So are r²SCAN's own gap and band edges above, and the energy by which the perfect crystal traps a carrier, which therefore compares only roughly with the energies here.", "At a charge of +1, it has 3 Pt at 2.37 Å and 1 O at 2.70 Å, where O had 3 Pt at 2.03 Å, and lies 0.5 Å off the site. At a charge of 0, with one unpaired electron and 91% of the atoms' spin on one Pt and one O, it has 3 Pt at 2.36 to 2.77 Å and 1 O at 2.59 Å, where O had 3 Pt at 2.03 Å, and lies 0.8 Å off the site. At a charge of −1, it has 3 Pt at 2.29 to 3.03 Å, 1 O at 2.39 Å and 1 Ca at 3.07 Å, where O had 3 Pt at 2.03 Å, and lies 1.3 Å off the site. At a charge of −2, with one unpaired electron and 72% of the atoms' spin on two Pt, it has 3 Pt at 2.29 to 3.01 Å, 1 O at 2.40 Å and 1 Ca at 3.05 Å, where O had 3 Pt at 2.03 Å, and lies 1.3 Å off the site. At a charge of −3, it has 2 Pt at 2.27 to 3.01 Å, 1 O at 2.37 Å and 1 Ca at 3.02 Å, where O had 3 Pt at 2.03 Å (of which 1 Pt is now 3.04 Å away), and lies 1.3 Å off the site, and 2 O atoms have moved 0.7 to 0.8 Å away from the defect's site.", "By these energies the crystal can't form from O₂ at 1000 K and 1 bar (−1.10 eV for O), so the growth that needs the least of that gas is taken, whether or not it is the best.", "At a charge of +1 the defect can capture an electron from the conduction-band bottom, which frees 1.77 eV. The atoms then move, and give 0.76 eV to phonons, so the emission peaks at 1.01 eV. Of that relaxation, 0.14 eV is the correction for the cell's size, mostly for the ions' polarisation beyond it. The motion and its forces are only those within the cell. By the forces that set off that motion, the phonons' mean energy is 35 meV, and so the Huang–Rhys factor is 22. That makes the band 0.38 eV wide at half its height in the cold, and 0.50 eV at 300 K. The two states' parabolas cross 0.34 eV up, which is the classical barrier to capture without light. Any error in HSE06's gap passes into these energies. Stiff modes rule the phonons' mean energy, so the Huang–Rhys factor is a lower bound. The electron is taken from its band's edge, though by this method it first traps itself in this crystal, by 0.55 eV, which would lower the zero-phonon line by as much. In our tests in GaN, this method's emission peaks were 0.15 to 0.9 eV too low.", "The spin isn't settled, since with two unpaired electrons the charge of −1 lies only about 0.01 eV higher than with none.", "These numbers aren't settled, and are only for information. With the Fermi level at the valence-band top, the formation energy came out at 6.27 eV at a charge of −2 and 9.02 eV at −3. Counted from the valence-band top, the runs put the level (−1/−2) at 2.17 eV and the level (−2/−3) at 2.75 eV.", "The remaining notes are on the crystal's structure and ground state.", "Learned potentials relaxed some other structures of this formula and put them higher, and DFT didn't calculate them, so one may still be lower."]}, "run_times": {"this_property": ["Our DFT code, r²SCAN single point, 7 runs: from 6 s (13 atoms, 4×4×4 k-mesh) to 55 s (78 atoms, 1 k-point, spin-polarised, charged cell) on 4 vCPUs, summing to 3.4 min.", "Our DFT code, HSE06 single point with band energies (13 atoms, 108 k-points, bands at 2 k-points): 61 s on 16 vCPUs (AMD EPYC).", "Our DFT code, r²SCAN single point with band energies (13 atoms, 5×5×5 k-mesh, bands at 4 k-points): 7 s on 4 vCPUs (AMD EPYC).", "Our DFT code, r²SCAN DFPT Γ-point phonons, permittivity and Born charges with their ground state (13 atoms, 108 k-points, further k-points of its own for the field's response): 32 s on 16 vCPUs (AMD EPYC).", "pydefect, finite-size charge corrections, 27 runs: 2 to 3 s each on 4 vCPUs, summing to 62 s.", "Its runs, timed or not, include those on the perfect crystal, and any on an element, but not those behind its hull of competing phases."]}}